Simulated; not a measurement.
{"formula": "SnPO3F", "space_group": "P2_1/c", "property": "point defect", "of": {"defect": "C on O's site", "site": ["O", "4e", 0.3138, 0.1948, 0.5387]}, "method": {"name": "r²SCAN+rVV10 supercell at one k-point, searched from several starting structures in PBEsol, corrected for its size, and set against HSE06's band edges", "program": "VASP 6.6.1, with our DFT code for the band edges and the permittivity, and pydefect 0.10.1 for the correction", "known_error": "Twenty-four acceptors' levels were 0.26 eV from measured ones on average, and mostly too deep; formation energies were 0.5 eV off for Schottky and Frenkel pairs, nearly all in halides, and a like calculation of neutral oxygen vacancies was 0.8 eV off."}, "notes": ["Charges from +2 to −2 were calculated, in a supercell of 96 atoms whose images lie 10.3 Å apart. There, at one mean-value k-point, away from Γ, VASP relaxed 17 defect structures with PBEsol, and then, with r²SCAN+rVV10, the best at each charge that the defect held. A relaxation stops, often at its first step in the second functional, once it is predicted to gain under 4 meV more in the first or 8 meV in the second, and that gain is counted. One that runs out of steps may have up to 50 meV left. The size correction (after Kumagai and Oba) uses a static permittivity of 7.8 to 8.9 by axis. Of three sites it is on the one that is lowest at a charge of −2, by 0.04 and 0.14 eV in PBEsol. Its other charges were started only there, and on another site its levels may differ.", "The remaining notes are on the crystal's structure and ground state.", "The gap in r²SCAN+rVV10 is typically 20 to 30% too narrow, by our tests."], "caution": "Some of these results are doubtful; see the notes after them.", "structure": {"cell": {"a": 4.623, "b": 12.443, "c": 6.099, "beta": 98.1}, "sites": [["Sn", "4e", 0.0289, 0.1249, 0.2655], ["P", "4e", 0.4029, 0.6483, 0.8419], ["O", "4e", 0.2132, 0.7302, 0.7071], ["O", "4e", 0.2401, 0.5752, 0.9829], ["O", "4e", 0.3138, 0.1948, 0.5387], ["F", "4e", 0.4998, 0.5718, 0.6614]], "relaxed_in": "r²SCAN+rVV10", "starting_structure": "a calculated one from the Materials Project"}, "values": {"host_band_gap_eV": 4.45, "stable_charges": null, "transition_levels": [{"charges": "+2/+1", "above_valence_band_eV": 0.39, "below_conduction_band_eV": 4.07}, {"charges": "+1/0", "above_valence_band_eV": null, "below_conduction_band_eV": null}, {"charges": "0/-1", "above_valence_band_eV": null, "below_conduction_band_eV": null}, {"charges": "-1/-2", "above_valence_band_eV": 2.63, "below_conduction_band_eV": 1.82}], "formation_energy_with_fermi_level_at_valence_band_top_eV": {"+2": 2.29, "+1": 2.68, "0": null, "-1": 5.82, "-2": 8.46}, "formation_energy_with_fermi_level_in_mid_gap_eV": null, "growth_for_these_energies": {"favours_the_defect": "most", "chemical_potentials_from_elements_at_0_K_eV": {"C": 0.0, "O": -3.3}, "in_equilibrium_with": ["elemental C", "solid SnP₂ (structure by analogy)", "solid SnF₂ from the Materials Project"]}, "unpaired_electrons": {"+2": 0, "+1": 1, "0": 0, "-1": 1, "-2": 0}}, "ground_state": {"method": "r²SCAN+rVV10", "program": "our DFT code", "energy_above_hull_meV_per_atom": 0, "magnetic_order": "none"}, "notes_on_the_results": {"notes": ["Aligned by the mean electrostatic potential, HSE06's valence-band top lies 0.41 eV below r²SCAN+rVV10's, and its conduction-band bottom 0.37 eV above r²SCAN+rVV10's, whose gap is 3.67 eV with the supercell's settings. These values leave out spin–orbit coupling, which narrows the ground state's gap by 0.02 eV. Unless it is said below, a deep level stays put while those edges move, so its depth changes by that edge's shift.", "At a charge of −2, it has 1 P at 1.63 Å and 2 Sn at 2.12 to 2.15 Å, where O had 1 P at 1.52 Å and 1 Sn at 2.16 Å, and one Sn atom has moved 0.8 Å towards the defect's site. At a charge of −1, with one unpaired electron and 76% of the atoms' spin on one C, it has 1 P at 1.70 Å and 2 Sn at 2.21 to 2.25 Å, where O had 1 P at 1.52 Å and 1 Sn at 2.16 Å, and one Sn atom has moved 0.7 Å towards the defect's site. At a charge of +1, with one unpaired electron and 64% of the atoms' spin on one C, it has 1 O at 1.44 Å, 1 P at 1.76 Å and 1 Sn at 2.31 Å, where O had 1 P at 1.52 Å and 1 Sn at 2.16 Å, and lies 0.7 Å off the site, and one O atom has moved 0.8 Å towards the defect's site. At a charge of +2, it has 1 O at 1.35 Å and 1 Sn at 2.33 Å, where O had 1 P at 1.52 Å and 1 Sn at 2.16 Å (of which 1 P is now 1.81 Å away), and lies 0.8 Å off the site, and one O atom has moved 0.9 Å towards the defect's site.", "At a charge of 0 it or the atoms near it can rearrange, but the best such structure that was found misses being stable by 0.28 eV where it comes nearest: it has 1 P at 1.69 Å and 2 Sn at 2.05 to 2.17 Å, where O had 1 P at 1.52 Å and 1 Sn at 2.16 Å, and one Sn atom has moved 1.0 Å towards the defect's site.", "The following capture's numbers are only for information, and aren't settled, since the energy of one of its two charges isn't. At a charge of +1 the defect can capture an electron from the conduction-band bottom, which frees 2.60 eV. The atoms then move, by 19.5 amu^½ Å in mass-weighted distance, and give 1.28 eV to phonons, so the emission peaks at 1.32 eV. Of that relaxation, 0.34 eV is the correction for the cell's size, mostly for the ions' polarisation beyond it. The motion and its forces are only those within the cell. By the forces that set off that motion, the phonons' mean energy is 74 meV, and so the Huang–Rhys factor is 17. That makes the band 0.73 eV wide at half its height in the cold, and 0.77 eV at 300 K. The two states' parabolas cross 0.34 eV up, which is the classical barrier to capture without light. Any error in HSE06's gap passes into these energies. This capture is at the level (+1/0), 1.86 eV above the valence-band top and 2.60 eV below the conduction-band bottom. That isn't among the levels above, since the state at a charge of 0 misses being stable by 0.28 eV where it comes nearest. In that state, it has 1 P at 1.69 Å and 2 Sn at 2.05 to 2.17 Å, where O had 1 P at 1.52 Å and 1 Sn at 2.16 Å, and one Sn atom has moved 1.0 Å towards the defect's site.", "At a charge of +2 at least one starting structure didn't settle, or rearranged the whole cell, and is left out.", "The closed shell at a charge of 0 came out unstable beside a stable open one, from whose structure it wasn't started. So a lower form or spin of it may have been missed, and its energy and levels aren't settled. That charge may be the lowest in mid-gap, so the energy there isn't settled.", "These numbers aren't settled, and are only for information. The charges that came out stable are +2, +1, −1 and −2. With the Fermi level at the valence-band top, the formation energy came out at 4.53 eV at a charge of 0. Counted from the valence-band top, the runs put the level (+1/−1) at 1.57 eV. In mid-gap the formation energy came out at 3.59 eV.", "F₂ and O₂ are taken as no richer than at 1000 K and 1 bar, and all else is at 0 K. With the Fermi level less than 0.23 eV below the conduction-band bottom its energy is below zero, so it would form until it had pushed the Fermi level back.", "The level (+2/+1) lies inside r²SCAN's own valence band, and would leave the gap if it moved with that edge to HSE06's. By this method, the last hole at a charge of +2 is bound hardly more deeply, if at all, than one that traps itself in the perfect crystal, which gains 0.72 eV with its self-interaction avoided. So it may belong or pass to the host, and that charge may not be stable. Only the nearest neighbours are listed, so longer bonds may be left out. HSE06 often makes so wide a gap too narrow, by a few tenths of an eV or, in the widest, by over 2 eV, so levels may lie further from one edge or both than is given, and one just inside the true gap may be missed. The edges' error also passes into the formation energies of charged states, and of those with a shallow or localised carrier."]}, "run_times": {"this_property": ["Our DFT code, r²SCAN single point (24 atoms, 24 k-points): 14 s on 4 vCPUs (AMD EPYC).", "Our DFT code, r²SCAN single point (24 atoms, 112 k-points): 11 s on 16 vCPUs (AMD EPYC).", "Our DFT code, r²SCAN single point with band energies, 3 runs (24 atoms): from 7 s (24 k-points, bands at 24 k-points) to 13 s (56 k-points, bands at 4 k-points) on 16 vCPUs (AMD EPYC), summing to 33 s.", "Our DFT code, HSE06 single point with band energies (24 atoms, 18 k-points, bands at 1 k-point): 2.1 min on 16 vCPUs (AMD EPYC).", "Our DFT code, r²SCAN DFPT Γ-point phonons, permittivity and Born charges with their ground state (24 atoms, 24 k-points, further k-points of its own for the field's response): 65 s on 16 vCPUs (AMD EPYC).", "pydefect, finite-size charge corrections, 20 runs: 2 to 4 s each on 4 vCPUs (AMD EPYC), summing to 56 s.", "Its runs, timed or not, include those on the perfect crystal, and any on an element, but not those behind its hull of competing phases."]}}